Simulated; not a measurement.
{"formula": "Mg2Cu4Zn3", "space_group": "C2/m", "property": "relaxed structure and formation energy", "method": {"name": "r²SCAN", "program": "dft", "known_error": "On alloys and other crystals with few anions or none in our tests, it missed measured formation enthalpies by 0.05 eV per atom and volumes by 1.5% on average. Its competing phases and elements may have used any of our builds. Put on one zero, their energies agreed within 0.13 meV per atom in nine of ten, but about one magnetic run in fifty ended in another state."}, "notes": ["A learned potential took the relaxation's first steps, and DFT finished it. No distortion of lower symmetry was looked for, except any that an order of spins or orbitals brings, so the crystal may be unstable against one.", "The hull is built from a list of measured and predicted phases of these elements, in the same method. Most of those were relaxed by a learned potential and then loosely by DFT, which in a few left the potential's cell as it was.", "In our tests the cohesive energies of 22 transition metals missed by 0.4 eV per atom on average, and a compound carries its elements' errors in proportion.", "The states at the Fermi level are averaged over about 0.1 eV.", "A label such as Cu1 counts that element's sites, in the structure's order.", "The formation energy is relative to hcp Mg, fcc Cu and hcp Zn.", "Our list of phases has no other structure of this formula, so none was compared."], "values": {"formation_energy_eV_per_atom": -0.065, "energy_above_hull_meV_per_atom": 102, "cohesive_energy_eV_per_atom": 2.67, "band_gap_eV": 0.0, "states_at_fermi_level_per_eV_per_atom": 0.25, "unenhanced_sommerfeld_coefficient_mJ_per_K2_per_mol_of_atoms": 0.59, "density_g_per_cm3": 6.69, "volume_Å3_per_atom": 13.76, "magnetic_order": "none", "dimensions_of_bonding": 3, "is_polar": false, "nearest_neighbours_Å": {"Cu–Zn": 2.46, "Mg–Cu": 2.6}, "neighbours": {"Mg": "7 Cu at 2.60 to 2.90 Å, 5 Zn (2 at 2.70, 1 at 2.74 and 2 at 2.99 Å) and 2 Mg at 3.14 Å", "Cu1": "2 Zn at 2.46 and 2.66 Å, 3 Cu (2 at 2.51 and 1 at 2.53 Å) and 4 Mg (2 at 2.66, 1 at 2.74 and 1 at 2.88 Å)", "Cu2": "4 Zn (2 at 2.48 and 2 at 2.66 Å), 2 Cu at 2.53 and 2.56 Å and 3 Mg (1 at 2.60, 1 at 2.63 and 1 at 2.90 Å)", "Zn1": "6 Cu at 2.66 Å, 4 Zn (2 at 2.73 and 2 at 2.83 Å) and 4 Mg at 2.99 Å", "Zn2": "3 Cu (1 at 2.46 and 2 at 2.48 Å), 3 Zn (1 at 2.51, 1 at 2.73 and 1 at 2.83 Å) and 3 Mg (2 at 2.70 and 1 at 2.74 Å)"}, "lowest_mixture_of_other_formulas": [{"formula": "MgCuZn", "space_group": "Imma", "share_of_atoms": 0.667, "formation_energy_eV_per_atom": -0.208, "structure_is_from": "the Materials Project"}, {"formula": "Cu3Zn", "space_group": "Pm-3m", "share_of_atoms": 0.257, "formation_energy_eV_per_atom": -0.076, "structure_is_by_analogy": true}, {"formula": "Cu5Zn8", "space_group": "I-43m", "share_of_atoms": 0.076, "formation_energy_eV_per_atom": -0.126, "structure_is_from": "the Materials Project"}], "energy_above_that_mixture_meV_per_atom": 102}, "structure": {"cell": {"a": 12.427, "b": 4.284, "c": 4.957, "beta": 110.18}, "sites": [["Mg", "4i", 0.3385, 0, 0.6784], ["Cu", "4i", 0.2242, 0, 0.0955], ["Cu", "4i", 0.4399, 0, 0.232], ["Zn", "2a", 0, 0, 0], ["Zn", "4i", 0.1074, 0, 0.582]], "relaxed_in": "r²SCAN", "before_relaxation": {"source": "a calculated one from the Alexandria database", "space_group": "C2/m", "cell": {"a": 12.582, "b": 4.386, "c": 4.941, "beta": 108.88}, "sites": [["Mg", "4i", 0.338, 0, 0.6778], ["Cu", "4i", 0.2248, 0, 0.0987], ["Cu", "4i", 0.4411, 0, 0.2319], ["Zn", "2a", 0, 0, 0], ["Zn", "4i", 0.108, 0, 0.5815]]}}, "notes_on_the_results": {"notes": ["No lower state came from starting with parallel spins."]}, "run_times": {"relaxation_and_ground_state": ["The learned potential PET-MAD, first guess at the structure, which DFT may not use (9 atoms): 13 s on 4 vCPUs (AMD EPYC).", "r²SCAN single point, 4 runs (9 atoms): from 16 s (256 k-points, light settings) to 28 s (256 k-points, spin-polarised, light settings) on 4 vCPUs (Intel Xeon), summing to 84 s.", "r²SCAN single point (9 atoms, 800 k-points): 7 s on 16 vCPUs (AMD EPYC).", "r²SCAN relaxation, 2 runs (9 atoms, 6 steps): 17 s (320 k-points) and 27 s (800 k-points) on 16 vCPUs.", "r²SCAN single point with band energies (9 atoms, 360 k-points, bands at 468 k-points): 19 s on 16 vCPUs (Intel Xeon).", "Together these used 25 vCPU-minutes."]}}